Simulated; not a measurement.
{"formula": "MgZn2O3", "space_group": "Immm", "property": "Seebeck coefficient against doping and temperature", "of": {"carriers": "holes"}, "method": {"name": "Boltzmann equation at a constant relaxation time, on HSE06's bands with spin–orbit coupling, as our own script fitted them to its levels and r²SCAN's", "program": "The DFT code and BoltzTraP2 26.3.1", "known_error": "In our only tests with gaps over 1 eV in r²SCAN, on three oxides and TiCoSb, whose gaps reach 2.2 eV, it fell short of all 14 measured coefficients, typically by a third."}, "notes": ["BoltzTraP2 interpolated the bands from 627 k-points that symmetry leaves distinct, and misses further points near the edges by about 1 meV.", "Each mass is that of one parabolic band with as many holes and the same conductivity or Seebeck coefficient.", "The values without an axis are for grains of all orientations side by side.", "While one sign of carrier conducts, the coefficient depends on how the relaxation time changes with energy, and not on its length. The second set of values has scattering in proportion to the density of states, which in doped crystals missed measurements by more, nearly always falling short, and sometimes had the wrong sign.", "Doping only moves the Fermi level in the static crystal's bands, which is crude at 10²¹ per cm³. Phonon drag and polarons are left out, and whether the crystal can be so doped or so heated isn't calculated.", "The remaining notes are on the crystal's structure and ground state.", "The gap of an oxide of Zn, Cd, In or tetravalent Sn in r²SCAN is often half the real one."], "caution": "Some of these results are doubtful; see the notes after them.", "structure": {"cell": {"a": 3.007, "b": 4.246, "c": 9.005}, "sites": [["Mg", "2a", 0, 0, 0], ["Zn", "4i", 0, 0, 0.3324], ["O", "2d", 0.5, 0, 0.5], ["O", "4j", 0.5, 0, 0.1633]], "relaxed_in": "r²SCAN", "starting_structure": "a calculated one from the Alexandria database"}, "values": {"net_doping_per_cm3": [1e+18, 1e+19, 1e+20, 1e+21], "seebeck_coefficient_microvolt_per_K": {"300 K": [672, 474, 282, 130], "600 K": [794, 595, 399, 216], "900 K": [853, 655, 458, 265]}, "seebeck_coefficient_with_scattering_by_density_of_states_microvolt_per_K": {"300 K": [592, 395, 205, 55], "600 K": [706, 508, 312, 140], "900 K": [780, 582, 385, 202]}, "seebeck_coefficient_by_axis_microvolt_per_K": {"a": {"300 K": [722, 524, 326, 144], "600 K": [811, 613, 415, 223], "900 K": [859, 661, 463, 268]}, "b": {"300 K": [660, 463, 271, 125], "600 K": [786, 588, 392, 211], "900 K": [846, 648, 451, 259]}, "c": {"300 K": [666, 469, 277, 133], "600 K": [801, 603, 407, 227], "900 K": [874, 676, 478, 288]}}, "conductivity_over_relaxation_time_1e18_per_ohm_m_s": {"300 K": [0.024, 0.24, 2.4, 22], "600 K": [0.021, 0.21, 2.1, 20], "900 K": [0.019, 0.19, 1.9, 18]}, "conductivity_over_relaxation_time_by_axis_1e18_per_ohm_m_s": {"a": {"300 K": [0.012, 0.12, 1.3, 16], "600 K": [0.014, 0.14, 1.4, 14], "900 K": [0.013, 0.13, 1.3, 13]}, "b": {"300 K": [0.051, 0.51, 4.9, 42], "600 K": [0.04, 0.4, 4.0, 37], "900 K": [0.035, 0.35, 3.5, 33]}, "c": {"300 K": [0.0096, 0.096, 0.94, 8.3], "600 K": [0.0083, 0.083, 0.82, 7.9], "900 K": [0.0079, 0.079, 0.79, 7.8]}}, "fermi_level_below_the_valence_band_top_eV": {"300 K": [-0.13, -0.07, -0.01, 0.08], "600 K": [-0.34, -0.22, -0.09, 0.04], "900 K": [-0.56, -0.39, -0.21, -0.02]}, "conductivity_mass_in_electron_masses": {"300 K": [1.2, 1.2, 1.2, 1.3], "600 K": [1.4, 1.4, 1.4, 1.4], "900 K": [1.5, 1.5, 1.5, 1.6]}, "seebeck_mass_in_electron_masses": {"300 K": [4.0, 4.0, 4.1, 5.0], "600 K": [5.1, 5.1, 5.2, 5.5], "900 K": [5.4, 5.4, 5.4, 5.5]}, "highest_power_factor_over_relaxation_time_1e10_W_per_m_K2_s": {"300 K": 37, "600 K": 92, "900 K": 130}, "doping_at_that_power_factor_per_cm3": {"300 K": 1e+21, "600 K": 1e+21, "900 K": 1e+21}, "seebeck_coefficient_at_that_power_factor_microvolt_per_K": {"300 K": 130, "600 K": 216, "900 K": 265}, "gap_of_these_bands_eV": 3.55}, "ground_state": {"method": "r²SCAN", "program": "dft", "energy_above_hull_meV_per_atom": 65, "magnetic_order": "none"}, "notes_on_the_results": {"notes": ["The bands are r²SCAN's, corrected by a fit to HSE06's own levels at 69 k-points. Near the edges the fit misses a point that is left out of it by about 2 meV, on average.", "The bands have a gap of 3.55 eV, against a gap of 2.41 eV in r²SCAN with spin–orbit coupling.", "Within 0.3 eV of their top, the valence bands have maxima at a point near k = (0, 0.58, 0) (2 valleys), at the zone-boundary point k = (0, 0, 1) (one valley, 0.03 eV lower), at a point near k = (0, 0.33, 1) (2 valleys, 0.19 eV lower) and at a point near k = (0.2, 0.49, 0.43) (4 valleys, 0.23 eV lower). Here k is in the reciprocal axes of the conventional cell. Valleys with a barrier of under 15 meV between them count as one.", "The highest power factor is sought among the dopings of 10¹⁷ to 10²¹ per cm³ that give the coefficient the carriers' own sign, and leave the Fermi level within 0.5 eV of the gap. At 300, 600 and 900 K it is still rising at one of those limits.", "The remaining notes are on the crystal's structure and ground state.", "Another structure of this formula, one from Alexandria in space group Cc, lies 18 meV per atom below the crystal."]}, "run_times": {"this_property": ["r²SCAN+SOC single point with band energies, 5 runs (6 atoms, 144 k-points): from 6 s (bands at 148 k-points) to 10 s (bands at 147 k-points) on 16 vCPUs (Intel Xeon), summing to 41 s.", "r²SCAN+SOC single point with band energies, 3 runs (6 atoms, 144 k-points): from 11 s (bands at 21 k-points) to 22 s (bands at 40 k-points) on 4 vCPUs (Intel Xeon), summing to 44 s.", "Gaussian-process model of a hybrid's correction to the bands, 3 runs: 1 to 2 s each on 4 vCPUs (AMD EPYC), summing to 4 s.", "HSE06+SOC single point with band energies, 2 runs (6 atoms, 72 k-points, light settings): 18 s (bands at 28 k-points) and 27 s (bands at 20 k-points) on 16 vCPUs (Intel Xeon).", "BoltzTraP2, band interpolation and Boltzmann transport (6 atoms, 5 bands, 627 irreducible k-points): 8 s on 4 vCPUs (AMD EPYC).", "BoltzTraP2, band interpolation and search for valleys (6 atoms, 5 bands, 627 irreducible k-points): 6 s on 4 vCPUs (AMD EPYC).", "Together these used 27 vCPU-minutes."]}}